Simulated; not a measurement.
{"formula": "Ba2Lu2O5", "space_group": "P4/mmm", "property": "quasiparticle band gap", "method": {"name": "G₀W₀ from r²SCAN with the DFT code's correction for the incomplete basis and the self-energy's off-diagonal terms, without phonons or spin–orbit coupling, but for the values that name the coupling", "program": "The DFT code, with the basis correction and the off-diagonal terms from", "known_error": "In our tests on 3 compounds of Lu, G₀W₀ from r²SCAN with the basis correction and the self-energy's diagonal alone was 0.5 eV (8%) wider than the one measured band gap, of 5.79 eV. It lay from 0 to 0.12 eV below the 2 measured optical gaps, which excitons can lower, and differed from them by 4% in the median. Spin–orbit coupling was included in 2 of those tests. This record also has the off-diagonal terms, which usually narrow the gaps of Lu's oxides. With them and with spin–orbit coupling, in one compound of Lu, G₀W₀ from r²SCAN was 0.1 eV (1%) wider than the one measured band gap, of 5.79 eV."}, "notes": ["For the gap with spin–orbit coupling, each band edge is moved as the coupling moves it in r²SCAN.", "r²SCAN puts lutetium's filled 4f level too high, so the change that the coupling makes there may be far too large.", "Excitons absorb light below this gap: by some tens of meV in a covalent semiconductor, by up to several tenths of an eV in an oxide, and by 1 to 4 eV where molecular ions or separate groups, such as NO₂⁻ or VO₄³⁻, hold them."], "caution": "Some of these results are doubtful; see the notes after them.", "structure": {"cell": {"a": 4.307, "c": 8.331}, "sites": [["Ba", "1a", 0, 0, 0], ["Ba", "1b", 0, 0, 0.5], ["Lu", "2h", 0.5, 0.5, 0.2465], ["O", "1c", 0.5, 0.5, 0], ["O", "4i", 0, 0.5, 0.2869]], "relaxed_in": "r²SCAN", "starting_structure": "a calculated one from the Open Quantum Materials Database"}, "values": {"band_gap_eV": 3.8, "gap_type": "direct, or nearly so", "valence_top_at": "M", "conduction_bottom_at": "M", "least_direct_gap_eV": 3.8, "numerical_error_eV": 0.26, "quasiparticle_weight_at_valence_top": 0.76, "quasiparticle_weight_at_conduction_bottom": 0.83, "gap_between_the_same_states_in_r²SCAN_eV": 2.43, "gap_between_the_same_states_with_bare_exchange_eV": 11.3, "band_gap_with_spin_orbit_eV": 3.81, "least_direct_gap_with_spin_orbit_eV": 3.81}, "ground_state": {"method": "r²SCAN", "program": "dft", "energy_above_hull_meV_per_atom": 68, "band_gap_eV": 2.36, "magnetic_order": "none"}, "notes_on_the_results": {"notes": ["Other k-points, in another valley or along a flat band, lie so near an edge in energy that whether the gap is direct is too close to tell. Taken at face value, the valence band is 0.01 eV lower at A than at M.", "In r²SCAN the valence-band top lies elsewhere, at Z. G₀W₀ puts the band there 0.29 eV below its own top.", "On 64 k-points, with the screening and the empty bands cut off at 100 eV, G₀W₀'s gap is an unconverged 3.17 eV between the two states that form the edges with the basis correction, but before the bands mix. Extrapolating the mesh, from 32 and 64 points, changes that by 0.00 eV. The DFT code's own correction for the incomplete basis, taken from two further runs on that finer mesh, one without it and one with it and with the program's own choice of bands and screening cutoff, changes it by +0.64 eV. The self-energy's off-diagonal terms, which let the bands mix, are from one more run on that mesh, and change the gap by +0.01 eV. The numerical error is about ±0.26 eV, mostly from the basis. The basis's share of that error isn't measured for this crystal, but is taken as 40% of the correction, and at least 0.25 eV. That of the mixing isn't estimated, and is left out.", "Where r²SCAN mixes Lu's filled 4f levels into the valence top, the off-diagonal terms can undo part of that and raise the top, though no second code has checked by how much.", "The weights Z, the gaps between the same states and any remark on the bands' order are for the states before they mix.", "The compact f levels of Lu converge very slowly with the basis in GW, so where they form a band edge, the gap rests on the DFT code's correction for that basis, and may be off by a few tenths of an eV. Its accuracy isn't established for Lu, where the error may be larger.", "The quasiparticle equation is linearised, but for the off-diagonal terms' effect, which is the difference between its roots with and without them. The weights Z are from the runs without the basis correction.", "The DFT code gives the quasiparticle levels and their correction for the basis, and our own scripts extrapolate them in k-points and interpolate them onto a denser mesh of k-points.", "The remaining notes are on the crystal's structure and ground state.", "Another structure of this formula, one built by analogy in space group Pbam, lies 38 meV per atom below the crystal."]}, "run_times": {"this_property": ["G₀W₀@r²SCAN quasiparticle energies with their ground state (9 atoms, 32 k-points, 401 bands, 100 eV screening cutoff): 42 s on 4 vCPUs (AMD EPYC).", "G₀W₀@r²SCAN quasiparticle energies with their ground state (9 atoms, 64 k-points, 401 bands, 100 eV screening cutoff): 25 s on 16 vCPUs (AMD EPYC).", "r²SCAN single point with band energies (9 atoms, 64 k-points, bands at 8 k-points): 9 s on 4 vCPUs (AMD EPYC).", "G₀W₀@r²SCAN quasiparticle energies without the basis correction, with their ground state (9 atoms, 64 k-points, 401 bands, 100 eV screening cutoff): 58 s on 4 vCPUs (Intel Xeon).", "G₀W₀@r²SCAN quasiparticle energies with the basis correction, with their ground state (9 atoms, 64 k-points, 282 bands, 100 eV screening cutoff): 59 s on 4 vCPUs (Intel Xeon).", "G₀W₀@r²SCAN quasiparticle energies with the basis correction and off-diagonal terms, with their ground state (9 atoms, 64 k-points, 282 bands, 100 eV screening cutoff): 1.8 min on 4 vCPUs (Intel Xeon).", "r²SCAN+SOC single point with band energies (9 atoms, 64 k-points, with a search for the band edges over many further k-points): 10 s on 16 vCPUs (AMD EPYC).", "Together these used 28 vCPU-minutes."]}}